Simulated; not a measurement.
{"series": "Short-range repulsion between Ni and another atom", "what_changes": "the other atom's element", "about": "These values are gathered from the members' own records, and the series may have further members that aren't given here. A pair of members is compared in the methods that have both. The methods disagree on it if two put it in opposite orders, each by more than any stated margin, and it's otherwise too close to tell if one is within that margin. Signs are counted likewise. A percentage is null where the mean size is within the margin. Agreement between methods doesn't show that they're right.", "quantities": [{"quantity": "the closest approach at 10 eV, in Å", "methods_and_checks": [{"for": ["H", "He", "Li", "Be", "B", "C", "N", "O", "F", "Ne", "Na", "Mg", "Al", "Si", "P", "S", "Cl", "Ar", "K", "Ca", "Sc", "Ti", "V", "Cr", "Mn", "Fe", "Co", "Ni", "Cu", "Zn", "Ga", "Ge", "As", "Se", "Br", "Kr", "Rb", "Sr", "Y", "Zr", "Nb", "Mo", "Ru", "Rh", "Pd", "Ag", "Cd", "In", "Sn", "Sb", "Te", "I", "Xe", "Cs", "Ba", "La", "Lu", "Hf", "Ta", "W", "Re", "Os", "Pt", "Au", "Hg", "Tl", "Pb", "Bi"], "about": "All-electron calculations in PySCF, spin-unrestricted, with scalar relativity (spin-free X2C), Gaussian nuclei, density fitting and no spin–orbit coupling. The basis is Dyall's uncontracted all-electron triple-zeta one, to which we added even-tempered diffuse functions, and d and f functions in its gaps. It has no counterpoise correction. Of the functionals, r²SCAN is the main one, and only ωB97M-V has a term for dispersion. At each distance r²SCAN searched the spins and the numbers of filled σ, π, δ and φ orbitals, in the like double-zeta basis, with real orbitals and the symmetry C2v. It moved one electron at a time, tried the neighbouring distances' configurations and orbitals, and tried opposite spins on the two atoms. The other methods ranked up to twelve of its configurations within 2 eV of its lowest, in that basis. Its own lowest few and each of theirs were then run in the triple-zeta basis, where each method gives its lowest. They all start from r²SCAN's orbitals, so they can miss a state that it puts higher or lacks, as where Hartree–Fock would part the two spins further, or slide into another of the same symmetry. No solution's stability was tested, so one may be a saddle point, and too high. For each free atom, up to eight within 2 eV were run in every method. A d-block atom was also run from every high-spin filling of its s and d orbitals, and of their hybrids. Under about 100 eV, Hartree–Fock then made a like search of its own for the pair, and gives the lower of its two results. MP2 and CCSD(T) weren't run on that search's states. The turning point of a head-on collision with that energy in the centre-of-mass frame, by interpolating each method's energies. MP2 and CCSD(T) freeze the inner shells of heavy pairs. Hartree–Fock has no correlation, so it's also tallied apart. Pairs of noble gases missed our check against 26 curves of 14 pairs, which were fitted to the scattering of fast beams between 1954 and 1974, and mostly come from one review (Leonas, Sov. Phys. Usp. 15, 266 (1973)). At the middles of those curves, from 0.4 to 78 eV, r²SCAN's closest approach is off by a mean 5.4% (the mark was 5%, the signed mean is +3.7% and the worst 13%), CCSD(T)'s by 5.4% and the ZBL formula's by 9.7%. In its changes between pairs, of a mean 0.61 Å, r²SCAN is off by 21% (the mark was a third), with the right sign in 219 of the 222 over 0.1 Å. Other pairs are unchecked."}, {"for": ["Tc"], "about": "All-electron calculations in PySCF, spin-unrestricted, with scalar relativity (spin-free X2C), Gaussian nuclei, density fitting and no spin–orbit coupling. The basis is Dyall's uncontracted all-electron triple-zeta one, to which we added even-tempered diffuse functions, and d and f functions in its gaps. It has no counterpoise correction. Of the functionals, r²SCAN is the main one, and only ωB97M-V has a term for dispersion. At each distance r²SCAN searched the spins and the numbers of filled σ, π, δ and φ orbitals, in the like double-zeta basis, with real orbitals and the symmetry C2v. It moved one electron at a time, tried the neighbouring distances' configurations and orbitals, and tried opposite spins on the two atoms. The other methods ranked up to twelve of its configurations within 2 eV of its lowest, in that basis. Its own lowest few and each of theirs were then run in the triple-zeta basis, where each method gives its lowest. They all start from r²SCAN's orbitals, so they can miss a state that it puts higher or lacks, as where Hartree–Fock would part the two spins further, or slide into another of the same symmetry. No solution's stability was tested, so one may be a saddle point, and too high. For each free atom, up to eight within 2 eV were run in every method. A d-block atom was also run from every high-spin filling of its s and d orbitals, and of their hybrids. Under about 100 eV, Hartree–Fock then made a like search of its own for the pair, and gives the lower of its two results. MP2 and CCSD(T) weren't run on that search's states. Since r²SCAN doesn't keep Tc's d⁵s², every method, with MP2 and CCSD(T), was also run under about 15 eV from the free atoms' Hartree–Fock orbitals, with Tc in that state and any spins opposed, and gives its lowest result. The turning point of a head-on collision with that energy in the centre-of-mass frame, by interpolating each method's energies. MP2 and CCSD(T) freeze the inner shells of heavy pairs. Hartree–Fock has no correlation, so it's also tallied apart. Pairs of noble gases missed our check against 26 curves of 14 pairs, which were fitted to the scattering of fast beams between 1954 and 1974, and mostly come from one review (Leonas, Sov. Phys. Usp. 15, 266 (1973)). At the middles of those curves, from 0.4 to 78 eV, r²SCAN's closest approach is off by a mean 5.4% (the mark was 5%, the signed mean is +3.7% and the worst 13%), CCSD(T)'s by 5.4% and the ZBL formula's by 9.7%. In its changes between pairs, of a mean 0.61 Å, r²SCAN is off by 21% (the mark was a third), with the right sign in 219 of the 222 over 0.1 Å. Other pairs are unchecked."}], "members": [{"member": "H", "r²SCAN": 0.77, "LDA": 0.761, "PBE0": 0.771, "ωB97M-V": 0.771, "Hartree–Fock": 0.819, "MP2": 0.766, "CCSD(T)": 0.77}, {"member": "He", "r²SCAN": 0.944, "LDA": 0.915, "PBE0": 0.946, "ωB97M-V": 0.948, "Hartree–Fock": 1.027, "MP2": 0.934, "CCSD(T)": 0.946}, {"member": "Li", "r²SCAN": 1.027, "LDA": 0.993, "PBE0": 1.033, "ωB97M-V": 1.035, "Hartree–Fock": 1.148, "MP2": 1.041, "CCSD(T)": 1.031}, {"member": "Be", "r²SCAN": 1.059, "LDA": 1.029, "PBE0": 1.067, "ωB97M-V": 1.071, "Hartree–Fock": 1.2, "MP2": 1.038, "CCSD(T)": 1.068}, {"member": "B", "r²SCAN": 1.038, "LDA": 1.015, "PBE0": 1.044, "ωB97M-V": 1.047, "Hartree–Fock": 1.146, "MP2": 1.022, "CCSD(T)": 1.046}, {"member": "C", "r²SCAN": 1.045, "LDA": 1.02, "PBE0": 1.051, "ωB97M-V": 1.054, "Hartree–Fock": 1.161, "MP2": 1.027, "CCSD(T)": 1.051}, {"member": "N", "r²SCAN": 1.077, "LDA": 1.054, "PBE0": 1.084, "ωB97M-V": 1.088, "Hartree–Fock": 1.206, "MP2": 1.076, "CCSD(T)": 1.09}, {"member": "O", "r²SCAN": 1.095, "LDA": 1.071, "PBE0": 1.101, "ωB97M-V": 1.105, "Hartree–Fock": 1.19, "MP2": 1.102, "CCSD(T)": 1.105}, {"member": "F", "r²SCAN": 1.14, "LDA": 1.117, "PBE0": 1.144, "ωB97M-V": 1.146, "Hartree–Fock": 1.203, "MP2": 1.146, "CCSD(T)": 1.147}, {"member": "Ne", "r²SCAN": 1.269, "LDA": 1.239, "PBE0": 1.274, "ωB97M-V": 1.275, "Hartree–Fock": 1.33, "MP2": 1.294, "CCSD(T)": 1.272}, {"member": "Na", "r²SCAN": 1.313, "LDA": 1.282, "PBE0": 1.319, "ωB97M-V": 1.322, "Hartree–Fock": 1.406, "MP2": 1.323, "CCSD(T)": 1.315}, {"member": "Mg", "r²SCAN": 1.346, "LDA": 1.31, "PBE0": 1.358, "ωB97M-V": 1.364, "Hartree–Fock": 1.467, "MP2": 1.315, "CCSD(T)": 1.352}, {"member": "Al", "r²SCAN": 1.316, "LDA": 1.287, "PBE0": 1.327, "ωB97M-V": 1.33, "Hartree–Fock": 1.442, "MP2": 1.29, "CCSD(T)": 1.323}, {"member": "Si", "r²SCAN": 1.304, "LDA": 1.273, "PBE0": 1.314, "ωB97M-V": 1.314, "Hartree–Fock": 1.416, "MP2": 1.276, "CCSD(T)": 1.307}, {"member": "P", "r²SCAN": 1.308, "LDA": 1.279, "PBE0": 1.316, "ωB97M-V": 1.319, "Hartree–Fock": 1.442, "MP2": 1.289, "CCSD(T)": 1.318}, {"member": "S", "r²SCAN": 1.297, "LDA": 1.27, "PBE0": 1.305, "ωB97M-V": 1.309, "Hartree–Fock": 1.412, "MP2": 1.291, "CCSD(T)": 1.308}, {"member": "Cl", "r²SCAN": 1.321, "LDA": 1.293, "PBE0": 1.328, "ωB97M-V": 1.332, "Hartree–Fock": 1.417, "MP2": 1.315, "CCSD(T)": 1.33}, {"member": "Ar", "r²SCAN": 1.396, "LDA": 1.357, "PBE0": 1.404, "ωB97M-V": 1.411, "Hartree–Fock": 1.536, "MP2": 1.358, "CCSD(T)": 1.405}, {"member": "K", "r²SCAN": 1.366, "LDA": 1.332, "PBE0": 1.378, "ωB97M-V": 1.386, "Hartree–Fock": 1.556, "MP2": 1.334, "CCSD(T)": 1.382}, {"member": "Ca", "r²SCAN": 1.322, "LDA": 1.292, "PBE0": 1.339, "ωB97M-V": 1.351, "Hartree–Fock": 1.532, "MP2": 1.298, "CCSD(T)": 1.345}, {"member": "Sc", "r²SCAN": 1.294, "LDA": 1.265, "PBE0": 1.31, "ωB97M-V": 1.32, "Hartree–Fock": 1.498, "MP2": 1.26, "CCSD(T)": 1.31}, {"member": "Ti", "r²SCAN": 1.295, "LDA": 1.26, "PBE0": 1.308, "ωB97M-V": 1.319, "Hartree–Fock": 1.52, "MP2": 1.257, "CCSD(T)": 1.307}, {"member": "V", "r²SCAN": 1.305, "LDA": 1.268, "PBE0": 1.319, "ωB97M-V": 1.325, "Hartree–Fock": 1.536, "MP2": 1.257, "CCSD(T)": 1.31}, {"member": "Cr", "r²SCAN": 1.342, "LDA": 1.299, "PBE0": 1.36, "ωB97M-V": 1.363, "Hartree–Fock": 1.547, "MP2": 1.298, "CCSD(T)": 1.354}, {"member": "Mn", "r²SCAN": 1.351, "LDA": 1.311, "PBE0": 1.38, "ωB97M-V": 1.394, "Hartree–Fock": 1.564, "MP2": 1.326, "CCSD(T)": 1.387}, {"member": "Fe", "r²SCAN": 1.341, "LDA": 1.301, "PBE0": 1.366, "ωB97M-V": 1.378, "Hartree–Fock": 1.538, "MP2": 1.334, "CCSD(T)": 1.369}, {"member": "Co", "r²SCAN": 1.347, "LDA": 1.306, "PBE0": 1.367, "ωB97M-V": 1.379, "Hartree–Fock": 1.541, "MP2": 1.323, "CCSD(T)": 1.366}, {"member": "Ni", "r²SCAN": 1.361, "LDA": 1.327, "PBE0": 1.376, "ωB97M-V": 1.386, "Hartree–Fock": 1.543, "MP2": 1.329, "CCSD(T)": 1.374}, {"member": "Cu", "r²SCAN": 1.393, "LDA": 1.368, "PBE0": 1.409, "ωB97M-V": 1.415, "Hartree–Fock": 1.505, "MP2": 1.411, "CCSD(T)": 1.41}, {"member": "Zn", "r²SCAN": 1.445, "LDA": 1.415, "PBE0": 1.461, "ωB97M-V": 1.466, "Hartree–Fock": 1.549, "MP2": 1.422, "CCSD(T)": 1.458}, {"member": "Ga", "r²SCAN": 1.417, "LDA": 1.389, "PBE0": 1.431, "ωB97M-V": 1.436, "Hartree–Fock": 1.531, "MP2": 1.393, "CCSD(T)": 1.427}, {"member": "Ge", "r²SCAN": 1.408, "LDA": 1.377, "PBE0": 1.42, "ωB97M-V": 1.424, "Hartree–Fock": 1.513, "MP2": 1.373, "CCSD(T)": 1.411}, {"member": "As", "r²SCAN": 1.419, "LDA": 1.386, "PBE0": 1.43, "ωB97M-V": 1.433, "Hartree–Fock": 1.538, "MP2": 1.391, "CCSD(T)": 1.426}, {"member": "Se", "r²SCAN": 1.407, "LDA": 1.38, "PBE0": 1.416, "ωB97M-V": 1.421, "Hartree–Fock": 1.517, "MP2": 1.402, "CCSD(T)": 1.418}, {"member": "Br", "r²SCAN": 1.429, "LDA": 1.401, "PBE0": 1.435, "ωB97M-V": 1.44, "Hartree–Fock": 1.514, "MP2": 1.426, "CCSD(T)": 1.436}, {"member": "Kr", "r²SCAN": 1.498, "LDA": 1.459, "PBE0": 1.504, "ωB97M-V": 1.51, "Hartree–Fock": 1.631, "MP2": 1.455, "CCSD(T)": 1.503}, {"member": "Rb", "r²SCAN": 1.474, "LDA": 1.441, "PBE0": 1.483, "ωB97M-V": 1.49, "Hartree–Fock": 1.656, "MP2": 1.444, "CCSD(T)": 1.484}, {"member": "Sr", "r²SCAN": 1.445, "LDA": 1.416, "PBE0": 1.458, "ωB97M-V": 1.47, "Hartree–Fock": 1.633, "MP2": 1.417, "CCSD(T)": 1.459}, {"member": "Y", "r²SCAN": 1.418, "LDA": 1.389, "PBE0": 1.428, "ωB97M-V": 1.436, "Hartree–Fock": 1.579, "MP2": 1.385, "CCSD(T)": 1.425}, {"member": "Zr", "r²SCAN": 1.415, "LDA": 1.381, "PBE0": 1.422, "ωB97M-V": 1.431, "Hartree–Fock": 1.591, "MP2": 1.376, "CCSD(T)": 1.421}, {"member": "Nb", "r²SCAN": 1.422, "LDA": 1.384, "PBE0": 1.43, "ωB97M-V": 1.432, "Hartree–Fock": 1.614, "MP2": 1.377, "CCSD(T)": 1.421}, {"member": "Mo", "r²SCAN": 1.447, "LDA": 1.404, "PBE0": 1.458, "ωB97M-V": 1.46, "Hartree–Fock": 1.662, "MP2": 1.406, "CCSD(T)": 1.451}, {"member": "Tc", "r²SCAN": 1.44, "LDA": 1.4, "PBE0": 1.452, "ωB97M-V": 1.46, "Hartree–Fock": 1.64, "MP2": 1.404, "CCSD(T)": 1.457}, {"member": "Ru", "r²SCAN": 1.441, "LDA": 1.398, "PBE0": 1.452, "ωB97M-V": 1.455, "Hartree–Fock": 1.614, "MP2": 1.404, "CCSD(T)": 1.447}, {"member": "Rh", "r²SCAN": 1.456, "LDA": 1.418, "PBE0": 1.467, "ωB97M-V": 1.472, "Hartree–Fock": 1.607, "MP2": 1.439, "CCSD(T)": 1.464}, {"member": "Pd", "r²SCAN": 1.492, "LDA": 1.466, "PBE0": 1.507, "ωB97M-V": 1.521, "Hartree–Fock": 1.589, "MP2": 1.502, "CCSD(T)": 1.504}, {"member": "Ag", "r²SCAN": 1.544, "LDA": 1.514, "PBE0": 1.555, "ωB97M-V": 1.561, "Hartree–Fock": 1.639, "MP2": 1.548, "CCSD(T)": 1.557}, {"member": "Cd", "r²SCAN": 1.59, "LDA": 1.555, "PBE0": 1.605, "ωB97M-V": 1.612, "Hartree–Fock": 1.692, "MP2": 1.567, "CCSD(T)": 1.605}, {"member": "In", "r²SCAN": 1.565, "LDA": 1.533, "PBE0": 1.58, "ωB97M-V": 1.587, "Hartree–Fock": 1.677, "MP2": 1.536, "CCSD(T)": 1.576}, {"member": "Sn", "r²SCAN": 1.555, "LDA": 1.52, "PBE0": 1.568, "ωB97M-V": 1.574, "Hartree–Fock": 1.657, "MP2": 1.522, "CCSD(T)": 1.56}, {"member": "Sb", "r²SCAN": 1.56, "LDA": 1.524, "PBE0": 1.571, "ωB97M-V": 1.576, "Hartree–Fock": 1.674, "MP2": 1.533, "CCSD(T)": 1.568}, {"member": "Te", "r²SCAN": 1.54, "LDA": 1.51, "PBE0": 1.549, "ωB97M-V": 1.556, "Hartree–Fock": 1.653, "MP2": 1.529, "CCSD(T)": 1.551}, {"member": "I", "r²SCAN": 1.551, "LDA": 1.52, "PBE0": 1.557, "ωB97M-V": 1.564, "Hartree–Fock": 1.638, "MP2": 1.549, "CCSD(T)": 1.559}, {"member": "Xe", "r²SCAN": 1.596, "LDA": 1.557, "PBE0": 1.603, "ωB97M-V": 1.609, "Hartree–Fock": 1.742, "MP2": 1.555, "CCSD(T)": 1.602}, {"member": "Cs", "r²SCAN": 1.555, "LDA": 1.524, "PBE0": 1.566, "ωB97M-V": 1.573, "Hartree–Fock": 1.75, "MP2": 1.536, "CCSD(T)": 1.572}, {"member": "Ba", "r²SCAN": 1.511, "LDA": 1.483, "PBE0": 1.526, "ωB97M-V": 1.536, "Hartree–Fock": 1.691, "MP2": 1.498, "CCSD(T)": 1.532}, {"member": "La", "r²SCAN": 1.467, "LDA": 1.436, "PBE0": 1.481, "ωB97M-V": 1.486, "Hartree–Fock": 1.642, "MP2": 1.453, "CCSD(T)": 1.489}, {"member": "Lu", "r²SCAN": 1.444, "LDA": 1.417, "PBE0": 1.458, "ωB97M-V": 1.467, "Hartree–Fock": 1.602, "MP2": 1.413, "CCSD(T)": 1.453}, {"member": "Hf", "r²SCAN": 1.445, "LDA": 1.417, "PBE0": 1.459, "ωB97M-V": 1.468, "Hartree–Fock": 1.615, "MP2": 1.406, "CCSD(T)": 1.45}, {"member": "Ta", "r²SCAN": 1.449, "LDA": 1.418, "PBE0": 1.461, "ωB97M-V": 1.472, "Hartree–Fock": 1.629, "MP2": 1.414, "CCSD(T)": 1.456}, {"member": "W", "r²SCAN": 1.472, "LDA": 1.433, "PBE0": 1.485, "ωB97M-V": 1.488, "Hartree–Fock": 1.675, "MP2": 1.432, "CCSD(T)": 1.474}, {"member": "Re", "r²SCAN": 1.483, "LDA": 1.451, "PBE0": 1.502, "ωB97M-V": 1.517, "Hartree–Fock": 1.686, "MP2": 1.48, "CCSD(T)": 1.515}, {"member": "Os", "r²SCAN": 1.481, "LDA": 1.445, "PBE0": 1.498, "ωB97M-V": 1.51, "Hartree–Fock": 1.641, "MP2": 1.464, "CCSD(T)": 1.506}, {"member": "Pt", "r²SCAN": 1.514, "LDA": 1.485, "PBE0": 1.528, "ωB97M-V": 1.537, "Hartree–Fock": 1.63, "MP2": 1.509, "CCSD(T)": 1.531}, {"member": "Au", "r²SCAN": 1.569, "LDA": 1.541, "PBE0": 1.582, "ωB97M-V": 1.59, "Hartree–Fock": 1.656, "MP2": 1.572, "CCSD(T)": 1.585}, {"member": "Hg", "r²SCAN": 1.637, "LDA": 1.601, "PBE0": 1.65, "ωB97M-V": 1.658, "Hartree–Fock": 1.742, "MP2": 1.64, "CCSD(T)": 1.659}, {"member": "Tl", "r²SCAN": 1.619, "LDA": 1.585, "PBE0": 1.634, "ωB97M-V": 1.642, "Hartree–Fock": 1.73, "MP2": 1.589, "CCSD(T)": 1.63}, {"member": "Pb", "r²SCAN": 1.613, "LDA": 1.576, "PBE0": 1.626, "ωB97M-V": 1.632, "Hartree–Fock": 1.715, "MP2": 1.575, "CCSD(T)": 1.617}, {"member": "Bi", "r²SCAN": 1.62, "LDA": 1.581, "PBE0": 1.631, "ωB97M-V": 1.637, "Hartree–Fock": 1.733, "MP2": 1.587, "CCSD(T)": 1.627}], "agreement": {"margin": 0.005, "all methods but Hartree–Fock": {"on_each_member's_sign": {"agree": 69, "disagree": 0}, "on_each_pair's_order": {"agree": 2164, "disagree": 66, "too_close_to_tell": 116}}, "all methods": {"on_each_member's_sign": {"agree": 69, "disagree": 0}, "on_each_pair's_order": {"agree": 1971, "disagree": 257, "too_close_to_tell": 118}}, "LDA against r²SCAN": {"on_each_member's_sign": {"agree": 69, "disagree": 0}, "on_each_pair's_order": {"agree": 2255, "disagree": 1, "too_close_to_tell": 90}, "mean_difference": -0.032, "mean_absolute_difference_as_percent_of_the_mean_size": 2.3, "mean_absolute_difference_in_changes_between_members_as_percent_of_their_mean_size": 3.5}, "PBE0 against r²SCAN": {"on_each_member's_sign": {"agree": 69, "disagree": 0}, "on_each_pair's_order": {"agree": 2263, "disagree": 0, "too_close_to_tell": 83}, "mean_difference": 0.0115, "mean_absolute_difference_as_percent_of_the_mean_size": 0.8, "mean_absolute_difference_in_changes_between_members_as_percent_of_their_mean_size": 2.9}, "ωB97M-V against r²SCAN": {"on_each_member's_sign": {"agree": 69, "disagree": 0}, "on_each_pair's_order": {"agree": 2250, "disagree": 5, "too_close_to_tell": 91}, "mean_difference": 0.0178, "mean_absolute_difference_as_percent_of_the_mean_size": 1.3, "mean_absolute_difference_in_changes_between_members_as_percent_of_their_mean_size": 4.6}, "MP2 against r²SCAN": {"on_each_member's_sign": {"agree": 69, "disagree": 0}, "on_each_pair's_order": {"agree": 2189, "disagree": 50, "too_close_to_tell": 107}, "mean_difference": -0.02, "mean_absolute_difference_as_percent_of_the_mean_size": 1.7, "mean_absolute_difference_in_changes_between_members_as_percent_of_their_mean_size": 10.7}, "CCSD(T) against r²SCAN": {"on_each_member's_sign": {"agree": 69, "disagree": 0}, "on_each_pair's_order": {"agree": 2248, "disagree": 4, "too_close_to_tell": 94}, "mean_difference": 0.0109, "mean_absolute_difference_as_percent_of_the_mean_size": 0.8, "mean_absolute_difference_in_changes_between_members_as_percent_of_their_mean_size": 4.3}, "Hartree–Fock against r²SCAN": {"on_each_member's_sign": {"agree": 69, "disagree": 0}, "on_each_pair's_order": {"agree": 2053, "disagree": 165, "too_close_to_tell": 128}, "mean_difference": 0.141, "mean_absolute_difference_as_percent_of_the_mean_size": 10.1, "mean_absolute_difference_in_changes_between_members_as_percent_of_their_mean_size": 28.3}}}, {"quantity": "the closest approach at 100 eV, in Å", "methods_and_checks": [{"for": ["H", "He", "Li", "Be", "B", "C", "N", "O", "F", "Ne", "Na", "Mg", "Al", "Si", "P", "S", "Cl", "Ar", "K", "Ca", "Sc", "Ti", "V", "Cr", "Mn", "Fe", "Co", "Ni", "Cu", "Zn", "Ga", "Ge", "As", "Se", "Br", "Kr", "Rb", "Sr", "Y", "Zr", "Nb", "Mo", "Ru", "Rh", "Pd", "Ag", "Cd", "In", "Sn", "Sb", "Te", "I", "Xe", "Cs", "Ba", "La", "Lu", "Hf", "Ta", "W", "Re", "Os", "Pt", "Au", "Hg", "Tl", "Pb", "Bi"], "about": "All-electron calculations in PySCF, spin-unrestricted, with scalar relativity (spin-free X2C), Gaussian nuclei, density fitting and no spin–orbit coupling. The basis is Dyall's uncontracted all-electron triple-zeta one, to which we added even-tempered diffuse functions, and d and f functions in its gaps. It has no counterpoise correction. Of the functionals, r²SCAN is the main one, and only ωB97M-V has a term for dispersion. At each distance r²SCAN searched the spins and the numbers of filled σ, π, δ and φ orbitals, in the like double-zeta basis, with real orbitals and the symmetry C2v. It moved one electron at a time, tried the neighbouring distances' configurations and orbitals, and tried opposite spins on the two atoms. The other methods ranked up to twelve of its configurations within 2 eV of its lowest, in that basis. Its own lowest few and each of theirs were then run in the triple-zeta basis, where each method gives its lowest. They all start from r²SCAN's orbitals, so they can miss a state that it puts higher or lacks, as where Hartree–Fock would part the two spins further, or slide into another of the same symmetry. No solution's stability was tested, so one may be a saddle point, and too high. For each free atom, up to eight within 2 eV were run in every method. A d-block atom was also run from every high-spin filling of its s and d orbitals, and of their hybrids. Under about 100 eV, Hartree–Fock then made a like search of its own for the pair, and gives the lower of its two results. MP2 and CCSD(T) weren't run on that search's states. The turning point of a head-on collision with that energy in the centre-of-mass frame, by interpolating each method's energies. MP2 and CCSD(T) freeze the inner shells of heavy pairs. Hartree–Fock has no correlation, so it's also tallied apart. Pairs of noble gases missed our check against 26 curves of 14 pairs, which were fitted to the scattering of fast beams between 1954 and 1974, and mostly come from one review (Leonas, Sov. Phys. Usp. 15, 266 (1973)). At the middles of those curves, from 0.4 to 78 eV, r²SCAN's closest approach is off by a mean 5.4% (the mark was 5%, the signed mean is +3.7% and the worst 13%), CCSD(T)'s by 5.4% and the ZBL formula's by 9.7%. In its changes between pairs, of a mean 0.61 Å, r²SCAN is off by 21% (the mark was a third), with the right sign in 219 of the 222 over 0.1 Å. Other pairs are unchecked."}, {"for": ["Tc"], "about": "All-electron calculations in PySCF, spin-unrestricted, with scalar relativity (spin-free X2C), Gaussian nuclei, density fitting and no spin–orbit coupling. The basis is Dyall's uncontracted all-electron triple-zeta one, to which we added even-tempered diffuse functions, and d and f functions in its gaps. It has no counterpoise correction. Of the functionals, r²SCAN is the main one, and only ωB97M-V has a term for dispersion. At each distance r²SCAN searched the spins and the numbers of filled σ, π, δ and φ orbitals, in the like double-zeta basis, with real orbitals and the symmetry C2v. It moved one electron at a time, tried the neighbouring distances' configurations and orbitals, and tried opposite spins on the two atoms. The other methods ranked up to twelve of its configurations within 2 eV of its lowest, in that basis. Its own lowest few and each of theirs were then run in the triple-zeta basis, where each method gives its lowest. They all start from r²SCAN's orbitals, so they can miss a state that it puts higher or lacks, as where Hartree–Fock would part the two spins further, or slide into another of the same symmetry. No solution's stability was tested, so one may be a saddle point, and too high. For each free atom, up to eight within 2 eV were run in every method. A d-block atom was also run from every high-spin filling of its s and d orbitals, and of their hybrids. Under about 100 eV, Hartree–Fock then made a like search of its own for the pair, and gives the lower of its two results. MP2 and CCSD(T) weren't run on that search's states. Since r²SCAN doesn't keep Tc's d⁵s², every method, with MP2 and CCSD(T), was also run under about 15 eV from the free atoms' Hartree–Fock orbitals, with Tc in that state and any spins opposed, and gives its lowest result. The turning point of a head-on collision with that energy in the centre-of-mass frame, by interpolating each method's energies. MP2 and CCSD(T) freeze the inner shells of heavy pairs. Hartree–Fock has no correlation, so it's also tallied apart. Pairs of noble gases missed our check against 26 curves of 14 pairs, which were fitted to the scattering of fast beams between 1954 and 1974, and mostly come from one review (Leonas, Sov. Phys. Usp. 15, 266 (1973)). At the middles of those curves, from 0.4 to 78 eV, r²SCAN's closest approach is off by a mean 5.4% (the mark was 5%, the signed mean is +3.7% and the worst 13%), CCSD(T)'s by 5.4% and the ZBL formula's by 9.7%. In its changes between pairs, of a mean 0.61 Å, r²SCAN is off by 21% (the mark was a third), with the right sign in 219 of the 222 over 0.1 Å. Other pairs are unchecked."}], "members": [{"member": "H", "r²SCAN": 0.42, "LDA": 0.419, "PBE0": 0.419, "ωB97M-V": 0.419, "Hartree–Fock": 0.422, "MP2": 0.419, "CCSD(T)": 0.419}, {"member": "He", "r²SCAN": 0.527, "LDA": 0.524, "PBE0": 0.527, "ωB97M-V": 0.527, "Hartree–Fock": 0.532, "MP2": 0.526, "CCSD(T)": 0.527}, {"member": "Li", "r²SCAN": 0.605, "LDA": 0.601, "PBE0": 0.605, "ωB97M-V": 0.606, "Hartree–Fock": 0.612, "MP2": 0.605, "CCSD(T)": 0.606}, {"member": "Be", "r²SCAN": 0.653, "LDA": 0.649, "PBE0": 0.654, "ωB97M-V": 0.654, "Hartree–Fock": 0.661, "MP2": 0.653, "CCSD(T)": 0.654}, {"member": "B", "r²SCAN": 0.677, "LDA": 0.672, "PBE0": 0.677, "ωB97M-V": 0.678, "Hartree–Fock": 0.683, "MP2": 0.676, "CCSD(T)": 0.678}, {"member": "C", "r²SCAN": 0.69, "LDA": 0.686, "PBE0": 0.69, "ωB97M-V": 0.691, "Hartree–Fock": 0.695, "MP2": 0.689, "CCSD(T)": 0.69}, {"member": "N", "r²SCAN": 0.709, "LDA": 0.705, "PBE0": 0.709, "ωB97M-V": 0.71, "Hartree–Fock": 0.714, "MP2": 0.708, "CCSD(T)": 0.709}, {"member": "O", "r²SCAN": 0.734, "LDA": 0.73, "PBE0": 0.735, "ωB97M-V": 0.736, "Hartree–Fock": 0.742, "MP2": 0.734, "CCSD(T)": 0.735}, {"member": "F", "r²SCAN": 0.771, "LDA": 0.765, "PBE0": 0.771, "ωB97M-V": 0.772, "Hartree–Fock": 0.781, "MP2": 0.77, "CCSD(T)": 0.772}, {"member": "Ne", "r²SCAN": 0.819, "LDA": 0.813, "PBE0": 0.819, "ωB97M-V": 0.82, "Hartree–Fock": 0.83, "MP2": 0.819, "CCSD(T)": 0.82}, {"member": "Na", "r²SCAN": 0.85, "LDA": 0.844, "PBE0": 0.85, "ωB97M-V": 0.851, "Hartree–Fock": 0.859, "MP2": 0.851, "CCSD(T)": 0.851}, {"member": "Mg", "r²SCAN": 0.868, "LDA": 0.863, "PBE0": 0.868, "ωB97M-V": 0.87, "Hartree–Fock": 0.876, "MP2": 0.868, "CCSD(T)": 0.869}, {"member": "Al", "r²SCAN": 0.873, "LDA": 0.868, "PBE0": 0.873, "ωB97M-V": 0.875, "Hartree–Fock": 0.881, "MP2": 0.873, "CCSD(T)": 0.874}, {"member": "Si", "r²SCAN": 0.873, "LDA": 0.868, "PBE0": 0.874, "ωB97M-V": 0.875, "Hartree–Fock": 0.882, "MP2": 0.872, "CCSD(T)": 0.874}, {"member": "P", "r²SCAN": 0.875, "LDA": 0.87, "PBE0": 0.876, "ωB97M-V": 0.877, "Hartree–Fock": 0.884, "MP2": 0.874, "CCSD(T)": 0.876}, {"member": "S", "r²SCAN": 0.877, "LDA": 0.871, "PBE0": 0.877, "ωB97M-V": 0.878, "Hartree–Fock": 0.886, "MP2": 0.875, "CCSD(T)": 0.877}, {"member": "Cl", "r²SCAN": 0.883, "LDA": 0.878, "PBE0": 0.884, "ωB97M-V": 0.885, "Hartree–Fock": 0.893, "MP2": 0.882, "CCSD(T)": 0.884}, {"member": "Ar", "r²SCAN": 0.9, "LDA": 0.894, "PBE0": 0.9, "ωB97M-V": 0.902, "Hartree–Fock": 0.912, "MP2": 0.898, "CCSD(T)": 0.9}, {"member": "K", "r²SCAN": 0.904, "LDA": 0.898, "PBE0": 0.904, "ωB97M-V": 0.906, "Hartree–Fock": 0.917, "MP2": 0.903, "CCSD(T)": 0.905}, {"member": "Ca", "r²SCAN": 0.901, "LDA": 0.896, "PBE0": 0.902, "ωB97M-V": 0.904, "Hartree–Fock": 0.915, "MP2": 0.901, "CCSD(T)": 0.904}, {"member": "Sc", "r²SCAN": 0.899, "LDA": 0.894, "PBE0": 0.9, "ωB97M-V": 0.902, "Hartree–Fock": 0.912, "MP2": 0.898, "CCSD(T)": 0.902}, {"member": "Ti", "r²SCAN": 0.903, "LDA": 0.897, "PBE0": 0.904, "ωB97M-V": 0.906, "Hartree–Fock": 0.916, "MP2": 0.901, "CCSD(T)": 0.906}, {"member": "V", "r²SCAN": 0.907, "LDA": 0.901, "PBE0": 0.907, "ωB97M-V": 0.909, "Hartree–Fock": 0.92, "MP2": 0.905, "CCSD(T)": 0.908}, {"member": "Cr", "r²SCAN": 0.914, "LDA": 0.909, "PBE0": 0.915, "ωB97M-V": 0.916, "Hartree–Fock": 0.928, "MP2": 0.912, "CCSD(T)": 0.915}, {"member": "Mn", "r²SCAN": 0.918, "LDA": 0.912, "PBE0": 0.919, "ωB97M-V": 0.921, "Hartree–Fock": 0.936, "MP2": 0.916, "CCSD(T)": 0.92}, {"member": "Fe", "r²SCAN": 0.92, "LDA": 0.915, "PBE0": 0.922, "ωB97M-V": 0.923, "Hartree–Fock": 0.937, "MP2": 0.917, "CCSD(T)": 0.923}, {"member": "Co", "r²SCAN": 0.931, "LDA": 0.926, "PBE0": 0.933, "ωB97M-V": 0.935, "Hartree–Fock": 0.948, "MP2": 0.929, "CCSD(T)": 0.934}, {"member": "Ni", "r²SCAN": 0.944, "LDA": 0.94, "PBE0": 0.946, "ωB97M-V": 0.947, "Hartree–Fock": 0.957, "MP2": 0.944, "CCSD(T)": 0.946}, {"member": "Cu", "r²SCAN": 0.961, "LDA": 0.958, "PBE0": 0.963, "ωB97M-V": 0.964, "Hartree–Fock": 0.971, "MP2": 0.964, "CCSD(T)": 0.964}, {"member": "Zn", "r²SCAN": 0.979, "LDA": 0.976, "PBE0": 0.981, "ωB97M-V": 0.982, "Hartree–Fock": 0.988, "MP2": 0.982, "CCSD(T)": 0.982}, {"member": "Ga", "r²SCAN": 0.987, "LDA": 0.983, "PBE0": 0.989, "ωB97M-V": 0.99, "Hartree–Fock": 0.997, "MP2": 0.989, "CCSD(T)": 0.989}, {"member": "Ge", "r²SCAN": 0.99, "LDA": 0.986, "PBE0": 0.992, "ωB97M-V": 0.993, "Hartree–Fock": 0.999, "MP2": 0.989, "CCSD(T)": 0.991}, {"member": "As", "r²SCAN": 0.992, "LDA": 0.988, "PBE0": 0.994, "ωB97M-V": 0.995, "Hartree–Fock": 1.004, "MP2": 0.991, "CCSD(T)": 0.993}, {"member": "Se", "r²SCAN": 0.994, "LDA": 0.988, "PBE0": 0.994, "ωB97M-V": 0.995, "Hartree–Fock": 1.004, "MP2": 0.991, "CCSD(T)": 0.994}, {"member": "Br", "r²SCAN": 0.998, "LDA": 0.993, "PBE0": 0.999, "ωB97M-V": 1.0, "Hartree–Fock": 1.008, "MP2": 0.996, "CCSD(T)": 0.998}, {"member": "Kr", "r²SCAN": 1.008, "LDA": 1.003, "PBE0": 1.009, "ωB97M-V": 1.01, "Hartree–Fock": 1.019, "MP2": 1.006, "CCSD(T)": 1.009}, {"member": "Rb", "r²SCAN": 1.01, "LDA": 1.005, "PBE0": 1.01, "ωB97M-V": 1.012, "Hartree–Fock": 1.021, "MP2": 1.007, "CCSD(T)": 1.01}, {"member": "Sr", "r²SCAN": 1.008, "LDA": 1.003, "PBE0": 1.008, "ωB97M-V": 1.01, "Hartree–Fock": 1.019, "MP2": 1.007, "CCSD(T)": 1.009}, {"member": "Y", "r²SCAN": 1.005, "LDA": 1.0, "PBE0": 1.005, "ωB97M-V": 1.007, "Hartree–Fock": 1.015, "MP2": 1.003, "CCSD(T)": 1.006}, {"member": "Zr", "r²SCAN": 1.005, "LDA": 1.0, "PBE0": 1.005, "ωB97M-V": 1.007, "Hartree–Fock": 1.015, "MP2": 1.003, "CCSD(T)": 1.006}, {"member": "Nb", "r²SCAN": 1.009, "LDA": 1.003, "PBE0": 1.009, "ωB97M-V": 1.009, "Hartree–Fock": 1.019, "MP2": 1.007, "CCSD(T)": 1.009}, {"member": "Mo", "r²SCAN": 1.014, "LDA": 1.008, "PBE0": 1.014, "ωB97M-V": 1.015, "Hartree–Fock": 1.025, "MP2": 1.012, "CCSD(T)": 1.014}, {"member": "Tc", "r²SCAN": 1.016, "LDA": 1.01, "PBE0": 1.016, "ωB97M-V": 1.017, "Hartree–Fock": 1.028, "MP2": 1.015, "CCSD(T)": 1.017}, {"member": "Ru", "r²SCAN": 1.019, "LDA": 1.013, "PBE0": 1.02, "ωB97M-V": 1.021, "Hartree–Fock": 1.03, "MP2": 1.018, "CCSD(T)": 1.02}, {"member": "Rh", "r²SCAN": 1.03, "LDA": 1.024, "PBE0": 1.03, "ωB97M-V": 1.031, "Hartree–Fock": 1.042, "MP2": 1.027, "CCSD(T)": 1.031}, {"member": "Pd", "r²SCAN": 1.046, "LDA": 1.041, "PBE0": 1.048, "ωB97M-V": 1.05, "Hartree–Fock": 1.058, "MP2": 1.046, "CCSD(T)": 1.048}, {"member": "Ag", "r²SCAN": 1.067, "LDA": 1.061, "PBE0": 1.069, "ωB97M-V": 1.07, "Hartree–Fock": 1.082, "MP2": 1.068, "CCSD(T)": 1.071}, {"member": "Cd", "r²SCAN": 1.087, "LDA": 1.082, "PBE0": 1.089, "ωB97M-V": 1.09, "Hartree–Fock": 1.1, "MP2": 1.089, "CCSD(T)": 1.091}, {"member": "In", "r²SCAN": 1.093, "LDA": 1.088, "PBE0": 1.095, "ωB97M-V": 1.096, "Hartree–Fock": 1.106, "MP2": 1.095, "CCSD(T)": 1.097}, {"member": "Sn", "r²SCAN": 1.095, "LDA": 1.089, "PBE0": 1.096, "ωB97M-V": 1.097, "Hartree–Fock": 1.108, "MP2": 1.096, "CCSD(T)": 1.097}, {"member": "Sb", "r²SCAN": 1.095, "LDA": 1.089, "PBE0": 1.096, "ωB97M-V": 1.098, "Hartree–Fock": 1.11, "MP2": 1.095, "CCSD(T)": 1.098}, {"member": "Te", "r²SCAN": 1.091, "LDA": 1.085, "PBE0": 1.092, "ωB97M-V": 1.093, "Hartree–Fock": 1.106, "MP2": 1.089, "CCSD(T)": 1.093}, {"member": "I", "r²SCAN": 1.09, "LDA": 1.084, "PBE0": 1.091, "ωB97M-V": 1.093, "Hartree–Fock": 1.105, "MP2": 1.089, "CCSD(T)": 1.092}, {"member": "Xe", "r²SCAN": 1.094, "LDA": 1.087, "PBE0": 1.095, "ωB97M-V": 1.097, "Hartree–Fock": 1.109, "MP2": 1.092, "CCSD(T)": 1.096}, {"member": "Cs", "r²SCAN": 1.087, "LDA": 1.081, "PBE0": 1.089, "ωB97M-V": 1.09, "Hartree–Fock": 1.103, "MP2": 1.089, "CCSD(T)": 1.092}, {"member": "Ba", "r²SCAN": 1.076, "LDA": 1.07, "PBE0": 1.078, "ωB97M-V": 1.08, "Hartree–Fock": 1.094, "MP2": 1.078, "CCSD(T)": 1.082}, {"member": "La", "r²SCAN": 1.063, "LDA": 1.057, "PBE0": 1.065, "ωB97M-V": 1.066, "Hartree–Fock": 1.082, "MP2": 1.066, "CCSD(T)": 1.069}, {"member": "Lu", "r²SCAN": 1.045, "LDA": 1.041, "PBE0": 1.047, "ωB97M-V": 1.048, "Hartree–Fock": 1.056, "MP2": 1.041, "CCSD(T)": 1.046}, {"member": "Hf", "r²SCAN": 1.048, "LDA": 1.043, "PBE0": 1.049, "ωB97M-V": 1.051, "Hartree–Fock": 1.058, "MP2": 1.043, "CCSD(T)": 1.047}, {"member": "Ta", "r²SCAN": 1.052, "LDA": 1.047, "PBE0": 1.053, "ωB97M-V": 1.055, "Hartree–Fock": 1.062, "MP2": 1.048, "CCSD(T)": 1.052}, {"member": "W", "r²SCAN": 1.057, "LDA": 1.052, "PBE0": 1.058, "ωB97M-V": 1.059, "Hartree–Fock": 1.069, "MP2": 1.053, "CCSD(T)": 1.056}, {"member": "Re", "r²SCAN": 1.063, "LDA": 1.057, "PBE0": 1.064, "ωB97M-V": 1.065, "Hartree–Fock": 1.075, "MP2": 1.065, "CCSD(T)": 1.067}, {"member": "Os", "r²SCAN": 1.065, "LDA": 1.06, "PBE0": 1.066, "ωB97M-V": 1.068, "Hartree–Fock": 1.077, "MP2": 1.067, "CCSD(T)": 1.069}, {"member": "Pt", "r²SCAN": 1.087, "LDA": 1.081, "PBE0": 1.088, "ωB97M-V": 1.089, "Hartree–Fock": 1.1, "MP2": 1.085, "CCSD(T)": 1.089}, {"member": "Au", "r²SCAN": 1.107, "LDA": 1.101, "PBE0": 1.108, "ωB97M-V": 1.11, "Hartree–Fock": 1.121, "MP2": 1.108, "CCSD(T)": 1.11}, {"member": "Hg", "r²SCAN": 1.13, "LDA": 1.124, "PBE0": 1.131, "ωB97M-V": 1.133, "Hartree–Fock": 1.143, "MP2": 1.131, "CCSD(T)": 1.133}, {"member": "Tl", "r²SCAN": 1.138, "LDA": 1.132, "PBE0": 1.139, "ωB97M-V": 1.141, "Hartree–Fock": 1.152, "MP2": 1.138, "CCSD(T)": 1.141}, {"member": "Pb", "r²SCAN": 1.141, "LDA": 1.135, "PBE0": 1.143, "ωB97M-V": 1.144, "Hartree–Fock": 1.156, "MP2": 1.141, "CCSD(T)": 1.144}, {"member": "Bi", "r²SCAN": 1.145, "LDA": 1.138, "PBE0": 1.145, "ωB97M-V": 1.147, "Hartree–Fock": 1.16, "MP2": 1.144, "CCSD(T)": 1.147}], "agreement": {"margin": 0.005, "all methods but Hartree–Fock": {"on_each_member's_sign": {"agree": 69, "disagree": 0}, "on_each_pair's_order": {"agree": 2247, "disagree": 0, "too_close_to_tell": 99}}, "all methods": {"on_each_member's_sign": {"agree": 69, "disagree": 0}, "on_each_pair's_order": {"agree": 2247, "disagree": 0, "too_close_to_tell": 99}}, "LDA against r²SCAN": {"on_each_member's_sign": {"agree": 69, "disagree": 0}, "on_each_pair's_order": {"agree": 2252, "disagree": 0, "too_close_to_tell": 94}, "mean_difference": -0.00519, "mean_absolute_difference_as_percent_of_the_mean_size": 0.5, "mean_absolute_difference_in_changes_between_members_as_percent_of_their_mean_size": 0.7}, "PBE0 against r²SCAN": {"on_each_member's_sign": {"agree": 69, "disagree": 0}, "on_each_pair's_order": {"agree": 2256, "disagree": 0, "too_close_to_tell": 90}, "mean_difference": 0.00087, "mean_absolute_difference_as_percent_of_the_mean_size": 0.1, "mean_absolute_difference_in_changes_between_members_as_percent_of_their_mean_size": 0.5}, "ωB97M-V against r²SCAN": {"on_each_member's_sign": {"agree": 69, "disagree": 0}, "on_each_pair's_order": {"agree": 2254, "disagree": 0, "too_close_to_tell": 92}, "mean_difference": 0.00219, "mean_absolute_difference_as_percent_of_the_mean_size": 0.2, "mean_absolute_difference_in_changes_between_members_as_percent_of_their_mean_size": 0.7}, "MP2 against r²SCAN": {"on_each_member's_sign": {"agree": 69, "disagree": 0}, "on_each_pair's_order": {"agree": 2253, "disagree": 0, "too_close_to_tell": 93}, "mean_difference": -0.000739, "mean_absolute_difference_as_percent_of_the_mean_size": 0.2, "mean_absolute_difference_in_changes_between_members_as_percent_of_their_mean_size": 1.2}, "CCSD(T) against r²SCAN": {"on_each_member's_sign": {"agree": 69, "disagree": 0}, "on_each_pair's_order": {"agree": 2251, "disagree": 0, "too_close_to_tell": 95}, "mean_difference": 0.00167, "mean_absolute_difference_as_percent_of_the_mean_size": 0.2, "mean_absolute_difference_in_changes_between_members_as_percent_of_their_mean_size": 1.1}, "Hartree–Fock against r²SCAN": {"on_each_member's_sign": {"agree": 69, "disagree": 0}, "on_each_pair's_order": {"agree": 2256, "disagree": 0, "too_close_to_tell": 90}, "mean_difference": 0.0115, "mean_absolute_difference_as_percent_of_the_mean_size": 1.2, "mean_absolute_difference_in_changes_between_members_as_percent_of_their_mean_size": 2.3}}}, {"quantity": "the closest approach at 100 eV less the ZBL formula's, in % of that", "methods_and_checks": [{"for": ["H", "He", "Li", "Be", "B", "C", "N", "O", "F", "Ne", "Na", "Mg", "Al", "Si", "P", "S", "Cl", "Ar", "K", "Ca", "Sc", "Ti", "V", "Cr", "Mn", "Fe", "Co", "Ni", "Cu", "Zn", "Ga", "Ge", "As", "Se", "Br", "Kr", "Rb", "Sr", "Y", "Zr", "Nb", "Mo", "Ru", "Rh", "Pd", "Ag", "Cd", "In", "Sn", "Sb", "Te", "I", "Xe", "Cs", "Ba", "La", "Lu", "Hf", "Ta", "W", "Re", "Os", "Pt", "Au", "Hg", "Tl", "Pb", "Bi"], "about": "All-electron calculations in PySCF, spin-unrestricted, with scalar relativity (spin-free X2C), Gaussian nuclei, density fitting and no spin–orbit coupling. The basis is Dyall's uncontracted all-electron triple-zeta one, to which we added even-tempered diffuse functions, and d and f functions in its gaps. It has no counterpoise correction. Of the functionals, r²SCAN is the main one, and only ωB97M-V has a term for dispersion. At each distance r²SCAN searched the spins and the numbers of filled σ, π, δ and φ orbitals, in the like double-zeta basis, with real orbitals and the symmetry C2v. It moved one electron at a time, tried the neighbouring distances' configurations and orbitals, and tried opposite spins on the two atoms. The other methods ranked up to twelve of its configurations within 2 eV of its lowest, in that basis. Its own lowest few and each of theirs were then run in the triple-zeta basis, where each method gives its lowest. They all start from r²SCAN's orbitals, so they can miss a state that it puts higher or lacks, as where Hartree–Fock would part the two spins further, or slide into another of the same symmetry. No solution's stability was tested, so one may be a saddle point, and too high. For each free atom, up to eight within 2 eV were run in every method. A d-block atom was also run from every high-spin filling of its s and d orbitals, and of their hybrids. Under about 100 eV, Hartree–Fock then made a like search of its own for the pair, and gives the lower of its two results. MP2 and CCSD(T) weren't run on that search's states. The turning point of a head-on collision with that energy in the centre-of-mass frame, by interpolating each method's energies. MP2 and CCSD(T) freeze the inner shells of heavy pairs. Hartree–Fock has no correlation, so it's also tallied apart. Pairs of noble gases missed our check against 26 curves of 14 pairs, which were fitted to the scattering of fast beams between 1954 and 1974, and mostly come from one review (Leonas, Sov. Phys. Usp. 15, 266 (1973)). At the middles of those curves, from 0.4 to 78 eV, r²SCAN's closest approach is off by a mean 5.4% (the mark was 5%, the signed mean is +3.7% and the worst 13%), CCSD(T)'s by 5.4% and the ZBL formula's by 9.7%. In its changes between pairs, of a mean 0.61 Å, r²SCAN is off by 21% (the mark was a third), with the right sign in 219 of the 222 over 0.1 Å. Other pairs are unchecked."}, {"for": ["Tc"], "about": "All-electron calculations in PySCF, spin-unrestricted, with scalar relativity (spin-free X2C), Gaussian nuclei, density fitting and no spin–orbit coupling. The basis is Dyall's uncontracted all-electron triple-zeta one, to which we added even-tempered diffuse functions, and d and f functions in its gaps. It has no counterpoise correction. Of the functionals, r²SCAN is the main one, and only ωB97M-V has a term for dispersion. At each distance r²SCAN searched the spins and the numbers of filled σ, π, δ and φ orbitals, in the like double-zeta basis, with real orbitals and the symmetry C2v. It moved one electron at a time, tried the neighbouring distances' configurations and orbitals, and tried opposite spins on the two atoms. The other methods ranked up to twelve of its configurations within 2 eV of its lowest, in that basis. Its own lowest few and each of theirs were then run in the triple-zeta basis, where each method gives its lowest. They all start from r²SCAN's orbitals, so they can miss a state that it puts higher or lacks, as where Hartree–Fock would part the two spins further, or slide into another of the same symmetry. No solution's stability was tested, so one may be a saddle point, and too high. For each free atom, up to eight within 2 eV were run in every method. A d-block atom was also run from every high-spin filling of its s and d orbitals, and of their hybrids. Under about 100 eV, Hartree–Fock then made a like search of its own for the pair, and gives the lower of its two results. MP2 and CCSD(T) weren't run on that search's states. Since r²SCAN doesn't keep Tc's d⁵s², every method, with MP2 and CCSD(T), was also run under about 15 eV from the free atoms' Hartree–Fock orbitals, with Tc in that state and any spins opposed, and gives its lowest result. The turning point of a head-on collision with that energy in the centre-of-mass frame, by interpolating each method's energies. MP2 and CCSD(T) freeze the inner shells of heavy pairs. Hartree–Fock has no correlation, so it's also tallied apart. Pairs of noble gases missed our check against 26 curves of 14 pairs, which were fitted to the scattering of fast beams between 1954 and 1974, and mostly come from one review (Leonas, Sov. Phys. Usp. 15, 266 (1973)). At the middles of those curves, from 0.4 to 78 eV, r²SCAN's closest approach is off by a mean 5.4% (the mark was 5%, the signed mean is +3.7% and the worst 13%), CCSD(T)'s by 5.4% and the ZBL formula's by 9.7%. In its changes between pairs, of a mean 0.61 Å, r²SCAN is off by 21% (the mark was a third), with the right sign in 219 of the 222 over 0.1 Å. Other pairs are unchecked."}], "members": [{"member": "H", "r²SCAN": -11.5, "LDA": -11.6, "PBE0": -11.5, "ωB97M-V": -11.5, "Hartree–Fock": -11.1, "MP2": -11.6, "CCSD(T)": -11.6}, {"member": "He", "r²SCAN": -11.0, "LDA": -11.5, "PBE0": -11.0, "ωB97M-V": -10.9, "Hartree–Fock": -10.1, "MP2": -11.1, "CCSD(T)": -11.0}, {"member": "Li", "r²SCAN": -9.0, "LDA": -9.6, "PBE0": -8.9, "ωB97M-V": -8.8, "Hartree–Fock": -7.8, "MP2": -8.9, "CCSD(T)": -8.9}, {"member": "Be", "r²SCAN": -8.9, "LDA": -9.5, "PBE0": -8.9, "ωB97M-V": -8.7, "Hartree–Fock": -7.8, "MP2": -9.0, "CCSD(T)": -8.7}, {"member": "B", "r²SCAN": -10.8, "LDA": -11.3, "PBE0": -10.7, "ωB97M-V": -10.6, "Hartree–Fock": -9.9, "MP2": -10.8, "CCSD(T)": -10.6}, {"member": "C", "r²SCAN": -12.9, "LDA": -13.3, "PBE0": -12.9, "ωB97M-V": -12.8, "Hartree–Fock": -12.2, "MP2": -12.9, "CCSD(T)": -12.8}, {"member": "N", "r²SCAN": -13.6, "LDA": -14.0, "PBE0": -13.6, "ωB97M-V": -13.5, "Hartree–Fock": -12.9, "MP2": -13.6, "CCSD(T)": -13.5}, {"member": "O", "r²SCAN": -13.1, "LDA": -13.6, "PBE0": -13.0, "ωB97M-V": -12.9, "Hartree–Fock": -12.1, "MP2": -13.1, "CCSD(T)": -12.9}, {"member": "F", "r²SCAN": -11.1, "LDA": -11.7, "PBE0": -11.0, "ωB97M-V": -10.9, "Hartree–Fock": -9.9, "MP2": -11.1, "CCSD(T)": -10.9}, {"member": "Ne", "r²SCAN": -7.6, "LDA": -8.2, "PBE0": -7.5, "ωB97M-V": -7.4, "Hartree–Fock": -6.3, "MP2": -7.6, "CCSD(T)": -7.4}, {"member": "Na", "r²SCAN": -5.9, "LDA": -6.5, "PBE0": -5.9, "ωB97M-V": -5.8, "Hartree–Fock": -4.8, "MP2": -5.8, "CCSD(T)": -5.8}, {"member": "Mg", "r²SCAN": -5.5, "LDA": -6.0, "PBE0": -5.5, "ωB97M-V": -5.3, "Hartree–Fock": -4.6, "MP2": -5.5, "CCSD(T)": -5.4}, {"member": "Al", "r²SCAN": -6.4, "LDA": -7.0, "PBE0": -6.4, "ωB97M-V": -6.2, "Hartree–Fock": -5.5, "MP2": -6.4, "CCSD(T)": -6.3}, {"member": "Si", "r²SCAN": -7.7, "LDA": -8.2, "PBE0": -7.6, "ωB97M-V": -7.5, "Hartree–Fock": -6.7, "MP2": -7.8, "CCSD(T)": -7.6}, {"member": "P", "r²SCAN": -8.7, "LDA": -9.2, "PBE0": -8.6, "ωB97M-V": -8.5, "Hartree–Fock": -7.7, "MP2": -8.8, "CCSD(T)": -8.6}, {"member": "S", "r²SCAN": -9.6, "LDA": -10.1, "PBE0": -9.5, "ωB97M-V": -9.5, "Hartree–Fock": -8.6, "MP2": -9.7, "CCSD(T)": -9.6}, {"member": "Cl", "r²SCAN": -9.9, "LDA": -10.4, "PBE0": -9.8, "ωB97M-V": -9.7, "Hartree–Fock": -8.9, "MP2": -10.0, "CCSD(T)": -9.8}, {"member": "Ar", "r²SCAN": -9.1, "LDA": -9.7, "PBE0": -9.1, "ωB97M-V": -8.9, "Hartree–Fock": -7.9, "MP2": -9.3, "CCSD(T)": -9.1}, {"member": "K", "r²SCAN": -9.6, "LDA": -10.1, "PBE0": -9.5, "ωB97M-V": -9.3, "Hartree–Fock": -8.3, "MP2": -9.7, "CCSD(T)": -9.4}, {"member": "Ca", "r²SCAN": -10.6, "LDA": -11.1, "PBE0": -10.5, "ωB97M-V": -10.3, "Hartree–Fock": -9.2, "MP2": -10.6, "CCSD(T)": -10.3}, {"member": "Sc", "r²SCAN": -11.5, "LDA": -12.0, "PBE0": -11.4, "ωB97M-V": -11.2, "Hartree–Fock": -10.2, "MP2": -11.6, "CCSD(T)": -11.3}, {"member": "Ti", "r²SCAN": -11.8, "LDA": -12.4, "PBE0": -11.8, "ωB97M-V": -11.6, "Hartree–Fock": -10.5, "MP2": -12.0, "CCSD(T)": -11.6}, {"member": "V", "r²SCAN": -12.1, "LDA": -12.6, "PBE0": -12.0, "ωB97M-V": -11.9, "Hartree–Fock": -10.8, "MP2": -12.3, "CCSD(T)": -12.0}, {"member": "Cr", "r²SCAN": -12.0, "LDA": -12.5, "PBE0": -11.9, "ωB97M-V": -11.9, "Hartree–Fock": -10.7, "MP2": -12.2, "CCSD(T)": -11.9}, {"member": "Mn", "r²SCAN": -12.2, "LDA": -12.8, "PBE0": -12.1, "ωB97M-V": -12.0, "Hartree–Fock": -10.5, "MP2": -12.4, "CCSD(T)": -12.0}, {"member": "Fe", "r²SCAN": -12.5, "LDA": -13.1, "PBE0": -12.4, "ωB97M-V": -12.2, "Hartree–Fock": -10.9, "MP2": -12.9, "CCSD(T)": -12.3}, {"member": "Co", "r²SCAN": -12.0, "LDA": -12.5, "PBE0": -11.8, "ωB97M-V": -11.7, "Hartree–Fock": -10.4, "MP2": -12.3, "CCSD(T)": -11.7}, {"member": "Ni", "r²SCAN": -11.3, "LDA": -11.6, "PBE0": -11.1, "ωB97M-V": -11.0, "Hartree–Fock": -10.0, "MP2": -11.3, "CCSD(T)": -11.1}, {"member": "Cu", "r²SCAN": -10.2, "LDA": -10.5, "PBE0": -10.0, "ωB97M-V": -9.9, "Hartree–Fock": -9.3, "MP2": -9.9, "CCSD(T)": -9.9}, {"member": "Zn", "r²SCAN": -9.0, "LDA": -9.3, "PBE0": -8.8, "ωB97M-V": -8.7, "Hartree–Fock": -8.2, "MP2": -8.7, "CCSD(T)": -8.7}, {"member": "Ga", "r²SCAN": -8.7, "LDA": -9.0, "PBE0": -8.5, "ωB97M-V": -8.4, "Hartree–Fock": -7.7, "MP2": -8.5, "CCSD(T)": -8.5}, {"member": "Ge", "r²SCAN": -8.8, "LDA": -9.2, "PBE0": -8.7, "ωB97M-V": -8.6, "Hartree–Fock": -8.0, "MP2": -8.9, "CCSD(T)": -8.7}, {"member": "As", "r²SCAN": -9.0, "LDA": -9.5, "PBE0": -8.9, "ωB97M-V": -8.8, "Hartree–Fock": -8.0, "MP2": -9.2, "CCSD(T)": -8.9}, {"member": "Se", "r²SCAN": -9.3, "LDA": -9.8, "PBE0": -9.2, "ωB97M-V": -9.2, "Hartree–Fock": -8.4, "MP2": -9.5, "CCSD(T)": -9.3}, {"member": "Br", "r²SCAN": -9.3, "LDA": -9.7, "PBE0": -9.2, "ωB97M-V": -9.1, "Hartree–Fock": -8.4, "MP2": -9.5, "CCSD(T)": -9.3}, {"member": "Kr", "r²SCAN": -8.7, "LDA": -9.2, "PBE0": -8.7, "ωB97M-V": -8.5, "Hartree–Fock": -7.7, "MP2": -8.9, "CCSD(T)": -8.7}, {"member": "Rb", "r²SCAN": -9.0, "LDA": -9.4, "PBE0": -8.9, "ωB97M-V": -8.8, "Hartree–Fock": -8.0, "MP2": -9.2, "CCSD(T)": -8.9}, {"member": "Sr", "r²SCAN": -9.5, "LDA": -9.9, "PBE0": -9.4, "ωB97M-V": -9.3, "Hartree–Fock": -8.5, "MP2": -9.6, "CCSD(T)": -9.3}, {"member": "Y", "r²SCAN": -10.0, "LDA": -10.5, "PBE0": -10.0, "ωB97M-V": -9.9, "Hartree–Fock": -9.2, "MP2": -10.2, "CCSD(T)": -10.0}, {"member": "Zr", "r²SCAN": -10.3, "LDA": -10.8, "PBE0": -10.3, "ωB97M-V": -10.2, "Hartree–Fock": -9.5, "MP2": -10.5, "CCSD(T)": -10.3}, {"member": "Nb", "r²SCAN": -10.3, "LDA": -10.8, "PBE0": -10.3, "ωB97M-V": -10.3, "Hartree–Fock": -9.4, "MP2": -10.5, "CCSD(T)": -10.3}, {"member": "Mo", "r²SCAN": -10.2, "LDA": -10.7, "PBE0": -10.2, "ωB97M-V": -10.1, "Hartree–Fock": -9.2, "MP2": -10.3, "CCSD(T)": -10.1}, {"member": "Tc", "r²SCAN": -10.3, "LDA": -10.8, "PBE0": -10.3, "ωB97M-V": -10.2, "Hartree–Fock": -9.2, "MP2": -10.4, "CCSD(T)": -10.2}, {"member": "Ru", "r²SCAN": -10.3, "LDA": -10.8, "PBE0": -10.2, "ωB97M-V": -10.2, "Hartree–Fock": -9.3, "MP2": -10.4, "CCSD(T)": -10.2}, {"member": "Rh", "r²SCAN": -9.6, "LDA": -10.1, "PBE0": -9.6, "ωB97M-V": -9.5, "Hartree–Fock": -8.5, "MP2": -9.9, "CCSD(T)": -9.5}, {"member": "Pd", "r²SCAN": -8.5, "LDA": -8.9, "PBE0": -8.3, "ωB97M-V": -8.1, "Hartree–Fock": -7.4, "MP2": -8.5, "CCSD(T)": -8.3}, {"member": "Ag", "r²SCAN": -6.9, "LDA": -7.4, "PBE0": -6.7, "ωB97M-V": -6.6, "Hartree–Fock": -5.6, "MP2": -6.8, "CCSD(T)": -6.6}, {"member": "Cd", "r²SCAN": -5.4, "LDA": -5.8, "PBE0": -5.3, "ωB97M-V": -5.1, "Hartree–Fock": -4.3, "MP2": -5.2, "CCSD(T)": -5.0}, {"member": "In", "r²SCAN": -5.1, "LDA": -5.6, "PBE0": -5.0, "ωB97M-V": -4.8, "Hartree–Fock": -4.0, "MP2": -5.0, "CCSD(T)": -4.8}, {"member": "Sn", "r²SCAN": -5.2, "LDA": -5.8, "PBE0": -5.1, "ωB97M-V": -5.0, "Hartree–Fock": -4.1, "MP2": -5.1, "CCSD(T)": -5.0}, {"member": "Sb", "r²SCAN": -5.4, "LDA": -6.0, "PBE0": -5.3, "ωB97M-V": -5.2, "Hartree–Fock": -4.1, "MP2": -5.4, "CCSD(T)": -5.2}, {"member": "Te", "r²SCAN": -6.0, "LDA": -6.5, "PBE0": -5.9, "ωB97M-V": -5.8, "Hartree–Fock": -4.8, "MP2": -6.2, "CCSD(T)": -5.9}, {"member": "I", "r²SCAN": -6.3, "LDA": -6.8, "PBE0": -6.2, "ωB97M-V": -6.1, "Hartree–Fock": -5.1, "MP2": -6.5, "CCSD(T)": -6.1}, {"member": "Xe", "r²SCAN": -6.2, "LDA": -6.8, "PBE0": -6.1, "ωB97M-V": -6.0, "Hartree–Fock": -4.9, "MP2": -6.4, "CCSD(T)": -6.0}, {"member": "Cs", "r²SCAN": -7.0, "LDA": -7.5, "PBE0": -6.9, "ωB97M-V": -6.7, "Hartree–Fock": -5.6, "MP2": -6.9, "CCSD(T)": -6.6}, {"member": "Ba", "r²SCAN": -8.2, "LDA": -8.7, "PBE0": -8.0, "ωB97M-V": -7.9, "Hartree–Fock": -6.7, "MP2": -8.0, "CCSD(T)": -7.7}, {"member": "La", "r²SCAN": -9.5, "LDA": -10.0, "PBE0": -9.3, "ωB97M-V": -9.2, "Hartree–Fock": -7.9, "MP2": -9.3, "CCSD(T)": -9.0}, {"member": "Lu", "r²SCAN": -13.3, "LDA": -13.7, "PBE0": -13.2, "ωB97M-V": -13.1, "Hartree–Fock": -12.4, "MP2": -13.6, "CCSD(T)": -13.3}, {"member": "Hf", "r²SCAN": -13.3, "LDA": -13.6, "PBE0": -13.1, "ωB97M-V": -13.0, "Hartree–Fock": -12.4, "MP2": -13.6, "CCSD(T)": -13.3}, {"member": "Ta", "r²SCAN": -13.1, "LDA": -13.4, "PBE0": -13.0, "ωB97M-V": -12.8, "Hartree–Fock": -12.2, "MP2": -13.4, "CCSD(T)": -13.1}, {"member": "W", "r²SCAN": -12.7, "LDA": -13.2, "PBE0": -12.7, "ωB97M-V": -12.6, "Hartree–Fock": -11.8, "MP2": -13.1, "CCSD(T)": -12.8}, {"member": "Re", "r²SCAN": -12.4, "LDA": -12.9, "PBE0": -12.3, "ωB97M-V": -12.2, "Hartree–Fock": -11.4, "MP2": -12.2, "CCSD(T)": -12.0}, {"member": "Os", "r²SCAN": -12.3, "LDA": -12.8, "PBE0": -12.3, "ωB97M-V": -12.2, "Hartree–Fock": -11.4, "MP2": -12.2, "CCSD(T)": -12.1}, {"member": "Pt", "r²SCAN": -10.8, "LDA": -11.3, "PBE0": -10.7, "ωB97M-V": -10.6, "Hartree–Fock": -9.8, "MP2": -11.0, "CCSD(T)": -10.7}, {"member": "Au", "r²SCAN": -9.3, "LDA": -9.8, "PBE0": -9.2, "ωB97M-V": -9.1, "Hartree–Fock": -8.2, "MP2": -9.3, "CCSD(T)": -9.1}, {"member": "Hg", "r²SCAN": -7.6, "LDA": -8.0, "PBE0": -7.5, "ωB97M-V": -7.4, "Hartree–Fock": -6.5, "MP2": -7.5, "CCSD(T)": -7.3}, {"member": "Tl", "r²SCAN": -7.0, "LDA": -7.5, "PBE0": -6.9, "ωB97M-V": -6.8, "Hartree–Fock": -5.9, "MP2": -7.0, "CCSD(T)": -6.8}, {"member": "Pb", "r²SCAN": -6.9, "LDA": -7.4, "PBE0": -6.8, "ωB97M-V": -6.7, "Hartree–Fock": -5.7, "MP2": -6.9, "CCSD(T)": -6.7}, {"member": "Bi", "r²SCAN": -6.7, "LDA": -7.3, "PBE0": -6.7, "ωB97M-V": -6.6, "Hartree–Fock": -5.5, "MP2": -6.8, "CCSD(T)": -6.6}], "agreement": {"margin": 0.5, "all methods but Hartree–Fock": {"on_each_member's_sign": {"agree": 69, "disagree": 0}, "on_each_pair's_order": {"agree": 1986, "disagree": 0, "too_close_to_tell": 360}}, "all methods": {"on_each_member's_sign": {"agree": 69, "disagree": 0}, "on_each_pair's_order": {"agree": 1954, "disagree": 3, "too_close_to_tell": 389}}, "LDA against r²SCAN": {"on_each_member's_sign": {"agree": 69, "disagree": 0}, "on_each_pair's_order": {"agree": 2023, "disagree": 0, "too_close_to_tell": 323}, "mean_difference": -0.483, "mean_absolute_difference_as_percent_of_the_mean_size": 5.1, "mean_absolute_difference_in_changes_between_members_as_percent_of_their_mean_size": 3.5}, "PBE0 against r²SCAN": {"on_each_member's_sign": {"agree": 69, "disagree": 0}, "on_each_pair's_order": {"agree": 2034, "disagree": 0, "too_close_to_tell": 312}, "mean_difference": 0.0855, "mean_absolute_difference_as_percent_of_the_mean_size": 0.9, "mean_absolute_difference_in_changes_between_members_as_percent_of_their_mean_size": 2.5}, "ωB97M-V against r²SCAN": {"on_each_member's_sign": {"agree": 69, "disagree": 0}, "on_each_pair's_order": {"agree": 2036, "disagree": 0, "too_close_to_tell": 310}, "mean_difference": 0.199, "mean_absolute_difference_as_percent_of_the_mean_size": 2.1, "mean_absolute_difference_in_changes_between_members_as_percent_of_their_mean_size": 3.2}, "MP2 against r²SCAN": {"on_each_member's_sign": {"agree": 69, "disagree": 0}, "on_each_pair's_order": {"agree": 2013, "disagree": 0, "too_close_to_tell": 333}, "mean_difference": -0.0696, "mean_absolute_difference_as_percent_of_the_mean_size": 1.5, "mean_absolute_difference_in_changes_between_members_as_percent_of_their_mean_size": 6.7}, "CCSD(T) against r²SCAN": {"on_each_member's_sign": {"agree": 69, "disagree": 0}, "on_each_pair's_order": {"agree": 2021, "disagree": 0, "too_close_to_tell": 325}, "mean_difference": 0.154, "mean_absolute_difference_as_percent_of_the_mean_size": 1.7, "mean_absolute_difference_in_changes_between_members_as_percent_of_their_mean_size": 5.1}, "Hartree–Fock against r²SCAN": {"on_each_member's_sign": {"agree": 69, "disagree": 0}, "on_each_pair's_order": {"agree": 1998, "disagree": 1, "too_close_to_tell": 347}, "mean_difference": 1.09, "mean_absolute_difference_as_percent_of_the_mean_size": 11.4, "mean_absolute_difference_in_changes_between_members_as_percent_of_their_mean_size": 9.6}}}, {"quantity": "the closest approach at 1000 eV, in Å", "methods_and_checks": [{"for": ["H", "He", "Li", "Be", "B", "C", "N", "O", "F", "Ne", "Na", "Mg", "Al", "Si", "P", "S", "Cl", "Ar", "K", "Ca", "Sc", "Ti", "V", "Cr", "Mn", "Fe", "Co", "Ni", "Cu", "Zn", "Ga", "Ge", "As", "Se", "Br", "Kr", "Rb", "Sr", "Y", "Zr", "Nb", "Mo", "Ru", "Rh", "Pd", "Ag", "Cd", "In", "Sn", "Sb", "Te", "I", "Xe", "Cs", "Ba", "La", "Lu", "Hf", "Ta", "W", "Re", "Os", "Pt", "Au", "Hg", "Tl", "Pb", "Bi"], "about": "All-electron calculations in PySCF, spin-unrestricted, with scalar relativity (spin-free X2C), Gaussian nuclei, density fitting and no spin–orbit coupling. The basis is Dyall's uncontracted all-electron triple-zeta one, to which we added even-tempered diffuse functions, and d and f functions in its gaps. It has no counterpoise correction. Of the functionals, r²SCAN is the main one, and only ωB97M-V has a term for dispersion. At each distance r²SCAN searched the spins and the numbers of filled σ, π, δ and φ orbitals, in the like double-zeta basis, with real orbitals and the symmetry C2v. It moved one electron at a time, tried the neighbouring distances' configurations and orbitals, and tried opposite spins on the two atoms. The other methods ranked up to twelve of its configurations within 2 eV of its lowest, in that basis. Its own lowest few and each of theirs were then run in the triple-zeta basis, where each method gives its lowest. They all start from r²SCAN's orbitals, so they can miss a state that it puts higher or lacks, as where Hartree–Fock would part the two spins further, or slide into another of the same symmetry. No solution's stability was tested, so one may be a saddle point, and too high. For each free atom, up to eight within 2 eV were run in every method. A d-block atom was also run from every high-spin filling of its s and d orbitals, and of their hybrids. Under about 100 eV, Hartree–Fock then made a like search of its own for the pair, and gives the lower of its two results. MP2 and CCSD(T) weren't run on that search's states. The turning point of a head-on collision with that energy in the centre-of-mass frame, by interpolating each method's energies. MP2 and CCSD(T) freeze the inner shells of heavy pairs. Hartree–Fock has no correlation, so it's also tallied apart. Pairs of noble gases missed our check against 26 curves of 14 pairs, which were fitted to the scattering of fast beams between 1954 and 1974, and mostly come from one review (Leonas, Sov. Phys. Usp. 15, 266 (1973)). At the middles of those curves, from 0.4 to 78 eV, r²SCAN's closest approach is off by a mean 5.4% (the mark was 5%, the signed mean is +3.7% and the worst 13%), CCSD(T)'s by 5.4% and the ZBL formula's by 9.7%. In its changes between pairs, of a mean 0.61 Å, r²SCAN is off by 21% (the mark was a third), with the right sign in 219 of the 222 over 0.1 Å. Other pairs are unchecked."}, {"for": ["Tc"], "about": "All-electron calculations in PySCF, spin-unrestricted, with scalar relativity (spin-free X2C), Gaussian nuclei, density fitting and no spin–orbit coupling. The basis is Dyall's uncontracted all-electron triple-zeta one, to which we added even-tempered diffuse functions, and d and f functions in its gaps. It has no counterpoise correction. Of the functionals, r²SCAN is the main one, and only ωB97M-V has a term for dispersion. At each distance r²SCAN searched the spins and the numbers of filled σ, π, δ and φ orbitals, in the like double-zeta basis, with real orbitals and the symmetry C2v. It moved one electron at a time, tried the neighbouring distances' configurations and orbitals, and tried opposite spins on the two atoms. The other methods ranked up to twelve of its configurations within 2 eV of its lowest, in that basis. Its own lowest few and each of theirs were then run in the triple-zeta basis, where each method gives its lowest. They all start from r²SCAN's orbitals, so they can miss a state that it puts higher or lacks, as where Hartree–Fock would part the two spins further, or slide into another of the same symmetry. No solution's stability was tested, so one may be a saddle point, and too high. For each free atom, up to eight within 2 eV were run in every method. A d-block atom was also run from every high-spin filling of its s and d orbitals, and of their hybrids. Under about 100 eV, Hartree–Fock then made a like search of its own for the pair, and gives the lower of its two results. MP2 and CCSD(T) weren't run on that search's states. Since r²SCAN doesn't keep Tc's d⁵s², every method, with MP2 and CCSD(T), was also run under about 15 eV from the free atoms' Hartree–Fock orbitals, with Tc in that state and any spins opposed, and gives its lowest result. The turning point of a head-on collision with that energy in the centre-of-mass frame, by interpolating each method's energies. MP2 and CCSD(T) freeze the inner shells of heavy pairs. Hartree–Fock has no correlation, so it's also tallied apart. Pairs of noble gases missed our check against 26 curves of 14 pairs, which were fitted to the scattering of fast beams between 1954 and 1974, and mostly come from one review (Leonas, Sov. Phys. Usp. 15, 266 (1973)). At the middles of those curves, from 0.4 to 78 eV, r²SCAN's closest approach is off by a mean 5.4% (the mark was 5%, the signed mean is +3.7% and the worst 13%), CCSD(T)'s by 5.4% and the ZBL formula's by 9.7%. In its changes between pairs, of a mean 0.61 Å, r²SCAN is off by 21% (the mark was a third), with the right sign in 219 of the 222 over 0.1 Å. Other pairs are unchecked."}], "members": [{"member": "H", "r²SCAN": 0.157, "LDA": 0.156, "PBE0": 0.157, "ωB97M-V": 0.157, "Hartree–Fock": 0.157, "MP2": 0.157, "CCSD(T)": 0.157}, {"member": "He", "r²SCAN": 0.221, "LDA": 0.221, "PBE0": 0.221, "ωB97M-V": 0.221, "Hartree–Fock": 0.222, "MP2": 0.221, "CCSD(T)": 0.221}, {"member": "Li", "r²SCAN": 0.261, "LDA": 0.261, "PBE0": 0.261, "ωB97M-V": 0.261, "Hartree–Fock": 0.261, "MP2": 0.261, "CCSD(T)": 0.261}, {"member": "Be", "r²SCAN": 0.292, "LDA": 0.291, "PBE0": 0.292, "ωB97M-V": 0.292, "Hartree–Fock": 0.292, "MP2": 0.292, "CCSD(T)": 0.291}, {"member": "B", "r²SCAN": 0.318, "LDA": 0.317, "PBE0": 0.318, "ωB97M-V": 0.318, "Hartree–Fock": 0.318, "MP2": 0.318, "CCSD(T)": 0.318}, {"member": "C", "r²SCAN": 0.342, "LDA": 0.341, "PBE0": 0.342, "ωB97M-V": 0.342, "Hartree–Fock": 0.342, "MP2": 0.342, "CCSD(T)": 0.342}, {"member": "N", "r²SCAN": 0.365, "LDA": 0.364, "PBE0": 0.365, "ωB97M-V": 0.365, "Hartree–Fock": 0.365, "MP2": 0.365, "CCSD(T)": 0.365}, {"member": "O", "r²SCAN": 0.383, "LDA": 0.382, "PBE0": 0.383, "ωB97M-V": 0.383, "Hartree–Fock": 0.383, "MP2": 0.383, "CCSD(T)": 0.383}, {"member": "F", "r²SCAN": 0.396, "LDA": 0.395, "PBE0": 0.395, "ωB97M-V": 0.396, "Hartree–Fock": 0.396, "MP2": 0.396, "CCSD(T)": 0.396}, {"member": "Ne", "r²SCAN": 0.408, "LDA": 0.408, "PBE0": 0.408, "ωB97M-V": 0.408, "Hartree–Fock": 0.408, "MP2": 0.408, "CCSD(T)": 0.408}, {"member": "Na", "r²SCAN": 0.421, "LDA": 0.42, "PBE0": 0.421, "ωB97M-V": 0.421, "Hartree–Fock": 0.421, "MP2": 0.421, "CCSD(T)": 0.421}, {"member": "Mg", "r²SCAN": 0.434, "LDA": 0.433, "PBE0": 0.434, "ωB97M-V": 0.434, "Hartree–Fock": 0.435, "MP2": 0.434, "CCSD(T)": 0.434}, {"member": "Al", "r²SCAN": 0.447, "LDA": 0.446, "PBE0": 0.447, "ωB97M-V": 0.447, "Hartree–Fock": 0.448, "MP2": 0.447, "CCSD(T)": 0.447}, {"member": "Si", "r²SCAN": 0.457, "LDA": 0.456, "PBE0": 0.457, "ωB97M-V": 0.457, "Hartree–Fock": 0.458, "MP2": 0.457, "CCSD(T)": 0.457}, {"member": "P", "r²SCAN": 0.466, "LDA": 0.465, "PBE0": 0.466, "ωB97M-V": 0.466, "Hartree–Fock": 0.466, "MP2": 0.466, "CCSD(T)": 0.466}, {"member": "S", "r²SCAN": 0.474, "LDA": 0.473, "PBE0": 0.474, "ωB97M-V": 0.474, "Hartree–Fock": 0.475, "MP2": 0.474, "CCSD(T)": 0.474}, {"member": "Cl", "r²SCAN": 0.484, "LDA": 0.483, "PBE0": 0.484, "ωB97M-V": 0.484, "Hartree–Fock": 0.485, "MP2": 0.484, "CCSD(T)": 0.484}, {"member": "Ar", "r²SCAN": 0.494, "LDA": 0.493, "PBE0": 0.494, "ωB97M-V": 0.495, "Hartree–Fock": 0.495, "MP2": 0.495, "CCSD(T)": 0.495}, {"member": "K", "r²SCAN": 0.502, "LDA": 0.501, "PBE0": 0.502, "ωB97M-V": 0.502, "Hartree–Fock": 0.503, "MP2": 0.502, "CCSD(T)": 0.502}, {"member": "Ca", "r²SCAN": 0.507, "LDA": 0.506, "PBE0": 0.507, "ωB97M-V": 0.508, "Hartree–Fock": 0.508, "MP2": 0.508, "CCSD(T)": 0.508}, {"member": "Sc", "r²SCAN": 0.51, "LDA": 0.509, "PBE0": 0.51, "ωB97M-V": 0.51, "Hartree–Fock": 0.511, "MP2": 0.51, "CCSD(T)": 0.511}, {"member": "Ti", "r²SCAN": 0.512, "LDA": 0.511, "PBE0": 0.512, "ωB97M-V": 0.512, "Hartree–Fock": 0.512, "MP2": 0.512, "CCSD(T)": 0.512}, {"member": "V", "r²SCAN": 0.514, "LDA": 0.513, "PBE0": 0.513, "ωB97M-V": 0.514, "Hartree–Fock": 0.514, "MP2": 0.514, "CCSD(T)": 0.514}, {"member": "Cr", "r²SCAN": 0.516, "LDA": 0.515, "PBE0": 0.516, "ωB97M-V": 0.516, "Hartree–Fock": 0.516, "MP2": 0.516, "CCSD(T)": 0.516}, {"member": "Mn", "r²SCAN": 0.518, "LDA": 0.518, "PBE0": 0.518, "ωB97M-V": 0.519, "Hartree–Fock": 0.519, "MP2": 0.519, "CCSD(T)": 0.518}, {"member": "Fe", "r²SCAN": 0.521, "LDA": 0.52, "PBE0": 0.521, "ωB97M-V": 0.521, "Hartree–Fock": 0.521, "MP2": 0.521, "CCSD(T)": 0.521}, {"member": "Co", "r²SCAN": 0.523, "LDA": 0.523, "PBE0": 0.523, "ωB97M-V": 0.524, "Hartree–Fock": 0.523, "MP2": 0.523, "CCSD(T)": 0.523}, {"member": "Ni", "r²SCAN": 0.527, "LDA": 0.526, "PBE0": 0.526, "ωB97M-V": 0.527, "Hartree–Fock": 0.526, "MP2": 0.527, "CCSD(T)": 0.526}, {"member": "Cu", "r²SCAN": 0.531, "LDA": 0.531, "PBE0": 0.531, "ωB97M-V": 0.531, "Hartree–Fock": 0.531}, {"member": "Zn", "r²SCAN": 0.538, "LDA": 0.537, "PBE0": 0.538, "ωB97M-V": 0.538, "Hartree–Fock": 0.537}, {"member": "Ga", "r²SCAN": 0.546, "LDA": 0.545, "PBE0": 0.546, "ωB97M-V": 0.546, "Hartree–Fock": 0.546}, {"member": "Ge", "r²SCAN": 0.554, "LDA": 0.553, "PBE0": 0.554, "ωB97M-V": 0.554, "Hartree–Fock": 0.554}, {"member": "As", "r²SCAN": 0.562, "LDA": 0.561, "PBE0": 0.562, "ωB97M-V": 0.562, "Hartree–Fock": 0.563}, {"member": "Se", "r²SCAN": 0.568, "LDA": 0.567, "PBE0": 0.568, "ωB97M-V": 0.569, "Hartree–Fock": 0.57}, {"member": "Br", "r²SCAN": 0.575, "LDA": 0.574, "PBE0": 0.575, "ωB97M-V": 0.575, "Hartree–Fock": 0.576, "MP2": 0.575, "CCSD(T)": 0.575}, {"member": "Kr", "r²SCAN": 0.582, "LDA": 0.581, "PBE0": 0.582, "ωB97M-V": 0.582, "Hartree–Fock": 0.583, "MP2": 0.582, "CCSD(T)": 0.582}, {"member": "Rb", "r²SCAN": 0.588, "LDA": 0.586, "PBE0": 0.587, "ωB97M-V": 0.588, "Hartree–Fock": 0.588, "MP2": 0.588, "CCSD(T)": 0.588}, {"member": "Sr", "r²SCAN": 0.593, "LDA": 0.592, "PBE0": 0.592, "ωB97M-V": 0.593, "Hartree–Fock": 0.593, "MP2": 0.593, "CCSD(T)": 0.593}, {"member": "Y", "r²SCAN": 0.596, "LDA": 0.595, "PBE0": 0.596, "ωB97M-V": 0.597, "Hartree–Fock": 0.597, "MP2": 0.597, "CCSD(T)": 0.597}, {"member": "Zr", "r²SCAN": 0.599, "LDA": 0.598, "PBE0": 0.599, "ωB97M-V": 0.599, "Hartree–Fock": 0.6, "MP2": 0.6, "CCSD(T)": 0.6}, {"member": "Nb", "r²SCAN": 0.601, "LDA": 0.6, "PBE0": 0.601, "ωB97M-V": 0.601, "Hartree–Fock": 0.602, "MP2": 0.601, "CCSD(T)": 0.601}, {"member": "Mo", "r²SCAN": 0.602, "LDA": 0.601, "PBE0": 0.602, "ωB97M-V": 0.602, "Hartree–Fock": 0.603, "MP2": 0.602, "CCSD(T)": 0.597}, {"member": "Tc", "r²SCAN": 0.603, "LDA": 0.602, "PBE0": 0.602, "ωB97M-V": 0.603, "Hartree–Fock": 0.603, "MP2": 0.603, "CCSD(T)": 0.603}, {"member": "Ru", "r²SCAN": 0.603, "LDA": 0.602, "PBE0": 0.603, "ωB97M-V": 0.604, "Hartree–Fock": 0.604, "MP2": 0.604, "CCSD(T)": 0.604}, {"member": "Rh", "r²SCAN": 0.605, "LDA": 0.604, "PBE0": 0.605, "ωB97M-V": 0.605, "Hartree–Fock": 0.605, "MP2": 0.605, "CCSD(T)": 0.605}, {"member": "Pd", "r²SCAN": 0.607, "LDA": 0.606, "PBE0": 0.607, "ωB97M-V": 0.607, "Hartree–Fock": 0.607, "MP2": 0.607, "CCSD(T)": 0.607}, {"member": "Ag", "r²SCAN": 0.61, "LDA": 0.609, "PBE0": 0.61, "ωB97M-V": 0.61, "Hartree–Fock": 0.61}, {"member": "Cd", "r²SCAN": 0.613, "LDA": 0.612, "PBE0": 0.613, "ωB97M-V": 0.613, "Hartree–Fock": 0.614}, {"member": "In", "r²SCAN": 0.616, "LDA": 0.615, "PBE0": 0.616, "ωB97M-V": 0.616, "Hartree–Fock": 0.617}, {"member": "Sn", "r²SCAN": 0.619, "LDA": 0.618, "PBE0": 0.619, "ωB97M-V": 0.62, "Hartree–Fock": 0.62}, {"member": "Sb", "r²SCAN": 0.623, "LDA": 0.621, "PBE0": 0.623, "ωB97M-V": 0.623, "Hartree–Fock": 0.624}, {"member": "Te", "r²SCAN": 0.625, "LDA": 0.624, "PBE0": 0.625, "ωB97M-V": 0.626, "Hartree–Fock": 0.627}, {"member": "I", "r²SCAN": 0.629, "LDA": 0.628, "PBE0": 0.629, "ωB97M-V": 0.629, "Hartree–Fock": 0.63}, {"member": "Xe", "r²SCAN": 0.633, "LDA": 0.631, "PBE0": 0.633, "ωB97M-V": 0.633, "Hartree–Fock": 0.634}, {"member": "Cs", "r²SCAN": 0.634, "LDA": 0.633, "PBE0": 0.634, "ωB97M-V": 0.635, "Hartree–Fock": 0.636, "MP2": 0.636, "CCSD(T)": 0.636}, {"member": "Ba", "r²SCAN": 0.635, "LDA": 0.634, "PBE0": 0.635, "ωB97M-V": 0.635, "Hartree–Fock": 0.637, "MP2": 0.636, "CCSD(T)": 0.636}, {"member": "La", "r²SCAN": 0.634, "LDA": 0.633, "PBE0": 0.634, "ωB97M-V": 0.635, "Hartree–Fock": 0.636, "MP2": 0.635, "CCSD(T)": 0.635}, {"member": "Lu", "r²SCAN": 0.638, "LDA": 0.638, "PBE0": 0.638, "ωB97M-V": 0.639, "Hartree–Fock": 0.639}, {"member": "Hf", "r²SCAN": 0.641, "LDA": 0.64, "PBE0": 0.641, "ωB97M-V": 0.641, "Hartree–Fock": 0.641}, {"member": "Ta", "r²SCAN": 0.643, "LDA": 0.642, "PBE0": 0.643, "ωB97M-V": 0.643, "Hartree–Fock": 0.644}, {"member": "W", "r²SCAN": 0.645, "LDA": 0.644, "PBE0": 0.645, "ωB97M-V": 0.645, "Hartree–Fock": 0.646}, {"member": "Re", "r²SCAN": 0.647, "LDA": 0.646, "PBE0": 0.647, "ωB97M-V": 0.648, "Hartree–Fock": 0.648}, {"member": "Os", "r²SCAN": 0.649, "LDA": 0.648, "PBE0": 0.649, "ωB97M-V": 0.649, "Hartree–Fock": 0.65}, {"member": "Pt", "r²SCAN": 0.654, "LDA": 0.653, "PBE0": 0.654, "ωB97M-V": 0.654, "Hartree–Fock": 0.654}, {"member": "Au", "r²SCAN": 0.657, "LDA": 0.656, "PBE0": 0.657, "ωB97M-V": 0.657, "Hartree–Fock": 0.658}, {"member": "Hg", "r²SCAN": 0.661, "LDA": 0.66, "PBE0": 0.661, "ωB97M-V": 0.661, "Hartree–Fock": 0.661}, {"member": "Tl", "r²SCAN": 0.664, "LDA": 0.663, "PBE0": 0.664, "ωB97M-V": 0.664, "Hartree–Fock": 0.665}, {"member": "Pb", "r²SCAN": 0.667, "LDA": 0.666, "PBE0": 0.667, "ωB97M-V": 0.668, "Hartree–Fock": 0.668}, {"member": "Bi", "r²SCAN": 0.671, "LDA": 0.67, "PBE0": 0.671, "ωB97M-V": 0.671, "Hartree–Fock": 0.672}], "agreement": {"margin": 0.005, "all methods but Hartree–Fock": {"on_each_member's_sign": {"agree": 69, "disagree": 0}, "on_each_pair's_order": {"agree": 2266, "disagree": 0, "too_close_to_tell": 80}}, "all methods": {"on_each_member's_sign": {"agree": 69, "disagree": 0}, "on_each_pair's_order": {"agree": 2262, "disagree": 0, "too_close_to_tell": 84}}, "LDA against r²SCAN": {"on_each_member's_sign": {"agree": 69, "disagree": 0}, "on_each_pair's_order": {"agree": 2271, "disagree": 0, "too_close_to_tell": 75}, "mean_difference": -0.000942, "mean_absolute_difference_as_percent_of_the_mean_size": 0.2, "mean_absolute_difference_in_changes_between_members_as_percent_of_their_mean_size": 0.2}, "PBE0 against r²SCAN": {"on_each_member's_sign": {"agree": 69, "disagree": 0}, "on_each_pair's_order": {"agree": 2270, "disagree": 0, "too_close_to_tell": 76}, "mean_difference": -8.7e-05, "mean_absolute_difference_as_percent_of_the_mean_size": 0.0, "mean_absolute_difference_in_changes_between_members_as_percent_of_their_mean_size": 0.1}, "ωB97M-V against r²SCAN": {"on_each_member's_sign": {"agree": 69, "disagree": 0}, "on_each_pair's_order": {"agree": 2271, "disagree": 0, "too_close_to_tell": 75}, "mean_difference": 0.000203, "mean_absolute_difference_as_percent_of_the_mean_size": 0.0, "mean_absolute_difference_in_changes_between_members_as_percent_of_their_mean_size": 0.3}, "MP2 against r²SCAN": {"on_each_member's_sign": {"agree": 43, "disagree": 0}, "on_each_pair's_order": {"agree": 861, "disagree": 0, "too_close_to_tell": 42}, "mean_difference": 0.000233, "mean_absolute_difference_as_percent_of_the_mean_size": 0.0, "mean_absolute_difference_in_changes_between_members_as_percent_of_their_mean_size": 0.3}, "CCSD(T) against r²SCAN": {"on_each_member's_sign": {"agree": 43, "disagree": 0}, "on_each_pair's_order": {"agree": 858, "disagree": 0, "too_close_to_tell": 45}, "mean_difference": 6.98e-05, "mean_absolute_difference_as_percent_of_the_mean_size": 0.1, "mean_absolute_difference_in_changes_between_members_as_percent_of_their_mean_size": 0.5}, "Hartree–Fock against r²SCAN": {"on_each_member's_sign": {"agree": 69, "disagree": 0}, "on_each_pair's_order": {"agree": 2264, "disagree": 0, "too_close_to_tell": 82}, "mean_difference": 0.000609, "mean_absolute_difference_as_percent_of_the_mean_size": 0.1, "mean_absolute_difference_in_changes_between_members_as_percent_of_their_mean_size": 0.6}}}]}